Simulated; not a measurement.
{"title": "A matched pair for the selective deposition of ZrO₂: Zr(NMe₂)₄, with no inhibitor, on Mo(110) and on SiO₂", "precursor": "Zr(NMe₂)₄ [tetrakis(dimethylamido)zirconium]", "series": ["Selective deposition: Zr(NMe₂)₄ [tetrakis(dimethylamido)zirconium], with no inhibitor, on two surfaces. The first is each member in turn, and the second is amorphous SiO₂ with 4.1 OH per nm²", "Selective deposition: each precursor, with no inhibitor, on two surfaces. The first is bare Mo(110), and the second is amorphous SiO₂ with 4.1 OH per nm²"], "method": "Plane-wave PAW DFT, on periodic slabs. Learned potentials quenched any glass and proposed the poses and paths, and r²SCAN+rVV10 refined the lowest, so it gives the structures, bond lengths and charges. The other functionals' energies are single points on those structures, with hybrids only where the slab has a gap. A lower pose or path may exist, and only a few sorts of first reaction were searched.", "known_errors": "Such calculations failed our test of whether they predict a measured selectivity. A kinetic rule, which we fixed beforehand, turned their energies into a call of growth on one surface, on the other, or with no selectivity. It was right for 22 of 50 published cases (44%), where always saying “no selectivity” is right for 25. Of the 25 selective cases it got 6 and had 3 backwards, and it called 9 of the other 25 selective. Where all the functionals agreed it was right for 19 of 38. On 24 further cases it got 11, as does that same guess. This tests the slabs, the energies and that rule together, and says nothing of any one energy's accuracy. The simpler comparisons of rates that are given here weren't tested themselves, and neither they nor the methods' agreement should be read as a forecast of whether or where a film grows. Each surface is one small, ideal patch, which is taken to stay as it is. A rate is that of the most reactive site that was found, however scarce, so a face with few such sites can seem as reactive as one with many. Steps, grain boundaries, dirt, later reactions, the precursor's decomposition in the gas and the growth of nuclei are left out, so a ratio of first steps' rates isn't a film's selectivity. This method's transition states missed our check against measurements: r²SCAN+rVV10 put 18 of 19, mostly of small molecules on silicon and metals, lower against the gas than experiments do, and was off by 0.38 eV on average (76% of their mean size, or 3.7 decades in a rate at 250 °C), and rev-vdW-DF2 by 0.30 eV (59%). A second check judged r²SCAN+rVV10's mean errors by pass marks that we fixed beforehand. Its measurements are mostly of small molecules, and its desorptions mostly of weakly bound ones, near 200 K. The 55 free-energy barriers to desorption from metals were 22% off, mostly too high, which passes, but is no better than guessing one value for all (rev-vdW-DF2 was 30% off, mostly too low, and misses). Without Au and Ag r²SCAN+rVV10's error is 32%, which would miss. The 31 on bare oxides and graphite were 18% off, which passes (rev-vdW-DF2 was 29% off, and misses). The 20 prefactors of desorption were 1.5 decades off, mostly too high, which only just passes, but is no better than guessing one value for all. The 16 free-energy barriers to a first reaction on metals were 26% off, mostly too low, which misses (rev-vdW-DF2 was 26% off, mostly too low, and misses). The 14 free-energy barriers to a layer's decomposition on metals were 51% off, mostly too high, which misses, and is no better than guessing one value for all (rev-vdW-DF2 was 50% off, and misses). The worst was four times too high, in a perfect layer that left its fragments no free site, and 3 more layers gave no value. The 10 chances that a precursor reacts at a collision were 4.2 decades off, too high in 8, which misses, and is no better than guessing one value for all (rev-vdW-DF2 was 4.0 decades off, too high in 8, and misses). About half of those references are our estimates from the dose that saturates a face, whereas the calculation is for its best site. The 12 chances that H₂ or CH₄ reacts at a collision with a metal were 1.6 decades off, too high in 12, which passes (rev-vdW-DF2 was 1.0 decades off, too high in 10, and passes). The 43 full layers' densities were 27% off, which misses. On metals the outcome was right for 42 of 43 molecules that react on heating, and 18 of 27 that leave whole, which misses. Another 5 of its slowest cases hadn't ended. No rate was checked for a precursor of Mo, Ru or Hf, on a native oxide, or for any precursor on a layer. The SiO₂ slab isn't in its lowest form. The values here count from the slab as it was prepared, unless they say otherwise.", "definitions": "Energies are electronic ones, in eV, with no zero-point term. A binding energy, a top and a reaction energy count from the surface and the molecule apart, and are negative where they lie lower. A reaction's top is its highest saddle, or what stands in for one, and its products may lie higher still. Its barrier is that top above the whole molecule's bound state, as it's given. No barrier was searched between that state and the gas or a path's start, so the desorption barrier is taken as the binding's size. A reaction's values are those of the site where its path was followed, and its product may lie lower at another. A table of the fastest reaction's rates takes each method's own fastest at each temperature. A star marks what is bound to the surface, and ·H a molecule or ligand that has taken up a hydrogen.", "rates": {"about": "Rates are by transition-state theory, from each named method's energies on r²SCAN+rVV10's structures, with a value for each temperature. The spread is the range of the methods' logarithms. rev-vdW-DF2 and optB88-vdW are close kin, so their agreement shows little. Gases are ideal, with their translation, rigid rotation, symmetry number and spin. Calculated vibrations are r²SCAN+rVV10's harmonic ones, of the whole molecule and of the surface's light atoms that it engages. A small imaginary one counts as real, and any under 50 cm⁻¹ is raised to that. Estimated vibrations come from a rule of ours, which turns a gas's rigid motions into soft vibrations and is fitted to calculated ones, so their prefactors are only typical ones. On 919 calculated states, most of them outside that fit, it misses the free energy's thermal part by 12% on average (about 13-fold in a rate at 280 °C), and by far more with bulky ligands, so it's shifted to match a like calculated state where there is one. Every site is taken to cover 0.2 nm², to match the calculated one, to ignore its neighbours and to trap each molecule that strikes it while it's empty. Desorption follows from that by detailed balance. “At once” marks a constant over kT/h, about 10¹³ s⁻¹, where this theory fails and no spread is given. A reaction's rate is how fast an unreacted site is converted for good, if that were its only reaction. A product can fall back until its by-product leaves, or until a further step uses it up, which is assumed to take a second. Only the time that a site spends unreacted is counted, so a rate can exceed that step's. A reaction with no barrier, whose product lies below the bound molecule, is taken straight from the gas, with no wait as that molecule, so its rate is an upper limit. An H atom that splits off an arriving molecule on a metal is assumed not to return. The rate includes the wait for a molecule, so it can't exceed the collisions, and methods that all reach that limit may still differ on the barrier. Tunnelling, other conformers and a weakly bound molecule's free gliding are left out, so the spread isn't the whole error. These are single steps on an ideal face, and not rates of growth.", "celsius": [150, 250, 350], "pressures_Pa": {"precursor": 10}}, "surfaces": {"Mo(110)": {"is": "bare Mo(110)", "work_function_eV": {"r²SCAN+rVV10": 4.74}}, "SiO₂": {"is": "amorphous SiO₂ with 4.1 OH per nm²", "note": "This is one patch of 1.5 nm² of one glass, whose sites differ from each other and from other patches'. It has strained small rings, and hollows about 5 Å deep.", "slab's_band_edges_from_the_vacuum_eV": {"r²SCAN+rVV10": {"highest_filled": -8.15, "lowest_empty": -1.93}, "HSE06-D3(BJ)": {"highest_filled": -9.09, "lowest_empty": -1.75}}}}, "precursor_on_the_clean_surfaces": {"Mo(110)": {"cell": "1.12 nm², 64 atoms before the gas, 3×3 k-points and 510 eV", "doubts": ["Some of these results are doubtful; see the notes after them."], "whole_molecule": {"held_by": "3 bonds between its Zr and the face's Mo and 3 bonds between its N and the face's Mo", "shortest_distances_Å": {"its Zr to the face's Mo": 2.96, "its N to the face's Mo": 2.27}, "its_most_stretched_bond": "Zr–N, by 8%", "bader_charge_of_the_bound_molecule_e": -0.47, "binding_energy_eV": {"r²SCAN+rVV10": -3.87, "rev-vdW-DF2": -3.4, "optB88-vdW": -3.41, "spread": "0.47 eV (12%)"}, "vibrations": "calculated", "desorption": {"log10_prefactor_per_second_at_250_C": 23.5, "log10_rate_constant_per_second": {"r²SCAN+rVV10": [-22.5, -13.7, -7.8], "rev-vdW-DF2": [-16.9, -9.2, -4.0], "optB88-vdW": [-17.0, -9.3, -4.0], "spread": [5.6, 4.5, 3.8]}}}, "fastest_reaction_by_r²SCAN+rVV10_at_250_C": {"equation": "Zr(NMe₂)₄ → C₈H₂₃N₄Zr* + H*, by C–H scission", "doubts": ["Some of these results are doubtful; see the notes after them."], "sort": "scission of one of its C–H bonds", "lengths_at_its_top_Å": {"C–H, parting": 1.51}, "bader_charge_of_the_gas's_atoms_at_its_end_e": -1.42, "barrier_eV": {"r²SCAN+rVV10": 0.46, "rev-vdW-DF2": 0.42, "optB88-vdW": 0.48, "spread": "0.06 eV (13%)"}, "top_eV": {"r²SCAN+rVV10": -3.41, "rev-vdW-DF2": -2.98, "optB88-vdW": -2.93, "spread": "0.48 eV (14%)"}, "reaction_energy_eV": {"r²SCAN+rVV10": -4.77, "rev-vdW-DF2": -4.19, "optB88-vdW": -4.08, "spread": "0.69 eV (14%)"}, "vibrations": "calculated and estimated", "log10_prefactor_per_second_at_250_C": 13.2, "notes_on_the_results": {"doubts": ["On its path the molecule comes near its periodic image, so the values include that contact.", "Its reaction energy is that of a lower form of the product, to which no way was calculated."]}}, "log10_rate_of_the_fastest_reaction_per_site_per_second": {"r²SCAN+rVV10": [4.2, 4.1, 4.1], "rev-vdW-DF2": [4.2, 4.1, 4.1], "optB88-vdW": [4.2, 4.1, 4.1], "spread": [0.0, 0.0, 0.0]}, "other_reactions": [{"equation": "Zr(NMe₂)₄ → Zr(NMe₂)₃* + NMe₂*", "doubts": ["Some of these results are doubtful; see the notes after them."], "r²SCAN+rVV10": {"top_eV": -3.42, "reaction_energy_eV": -4.02}, "notes_on_the_results": {"doubts": ["At 250 °C its product mostly falls back.", "One of its bonds parts where no saddle was located, so its saddle is that of another stage."]}}], "notes_on_the_results": {"doubts": ["The bound molecule comes within 3.0 Å of its periodic image, so its energy includes that contact."]}}}, "comparison": {"about": "These are calculated steps on ideal slabs, and no forecast of whether or where a film grows, even where the methods agree. A rule that we built on such steps called 22 of 50 published cases of selective deposition rightly (44%), where always saying “no selectivity” gets 25. What follows comes from the same states as the rates above. The precursor's uptake is how often an empty site gains it for at least a second. Where the bound molecule stays that long, every collision is assumed to count, less any that a calculated saddle before that state turns back. Otherwise it's the collisions times the chance of its likeliest reaction that leaves its central atom there. It has a range where a product can fall back or carry that atom off, or where the whole molecule, if it ignored its neighbours, would fill most sites but leaves within a second, as the further step that uses that state up takes a second or no time. Where r²SCAN+rVV10 has a by-product leave within that second, its calculated exit is the further step, and gives no range.", "log10_of_the_precursor's_uptake_on_Mo(110)_over_that_on_SiO₂": {"r²SCAN+rVV10": [0.0, 0.0, 0.0], "rev-vdW-DF2": [0.0, 0.0, 0.0], "optB88-vdW": [0.0, 0.0, 0.0], "spread": [0.0, 0.0, 0.0]}, "at_250_C": "By r²SCAN+rVV10, on Mo(110) the precursor binds by 3.9 eV and stays, and is assumed to be taken up at every collision, which is an upper limit, as any barrier on its way in is left out. On SiO₂ the precursor is taken up by reacting (O–H* + Zr(NMe₂)₄ → O–Zr(NMe₂)₃* + HNMe₂, with further changes of bonds), at about 10^4 s⁻¹. On SiO₂ DFT didn't search for a barrier on the way to that path's start, so the rate may be too high. Its calculated uptake is within tenfold on the two by all 3 methods. It's over 1 s⁻¹ on both by all 3 methods."}, "run_times": {"about": "Measured hours of all the calculations that this pair draws on, most of which other records share. A card is a GPU.", "programs": ["dft", "dft", "PET-MAD-S 1.6.0", "simple-dftd3 1.7"], "r²SCAN+rVV10": {"core_hours": 558.74}, "rev-vdW-DF2": {"core_hours": 33.72}, "optB88-vdW": {"core_hours": 31.92}, "HSE06-D3(BJ)": {"core_hours": 6.29}, "ωB97M-V": {"core_hours": 11.18, "card_hours": 0.01}, "searches, and other runs": {"core_hours": 129.46, "card_hours": 0.06}}}